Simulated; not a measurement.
{"material": "amorphous SiO₂/largely crystalline HfO₂ with an oxide layer of 75% P and 25% Li", "family": "dipole layers between amorphous silica and largely crystalline hafnia", "design": {"dopant": "Li", "codopant": "P", "share": 75}, "added_cations_1e14_per_cm2": {"Li": 1.81, "P": 5.44}, "method": "Learned potentials made this structure. NEP89 quenched the two films, and PET-MAD relaxed them, and then, with every mass set to 25 u, melted the middle of the stack at 5000 K, held it at 3200 K for 4.5 ps, cooled it to 1400 K in 9 ps and then to 100 K, and relaxed it. r²SCAN at 500 eV (PAW, Γ point, dipole correction) then relaxed it for up to 12 steps, towards 0.12 eV/Å. Atoms tagged 0 stayed where the potentials put them, and those tagged 2 moved as one body. The undoped stacks' and crystalline oxides' values were calculated beforehand in the DFT code, with the same PAW files. A threshold shift is the vacuum step of a blank, which is the same stack with a layer of HfO₂, less this stack's. In trials with P alone, no chain of bonds joined the silica to the hafnia in 3 of 16 cells. The shift of such a cell is that of two separate faces with the oxide between them, and not of a bonded gate stack.", "check_against_measurements": "This method missed its check: for six elements, differences between mean shifts were 0.32 V off, where 0.25 was allowed and predicting no change gives 0.44. That supports a large change's direction, and not its size. The other quantities are unchecked. No measured shift was compared for Li. No measured shift was compared for P.", "limits": "There is no silicon channel, gate metal or fixed charge, and the layer was put at the interface by hand. The potentials have no explicit long-range electrostatics. PET-MAD's energies favour large dipoles more than r²SCAN's do, so it probably exaggerates differences between layers. The slab's free faces can set its gap. The melt's height is fixed by an assumed volume for each oxide, which the added thickness mostly repeats.", "note": "This is one small glass. Its step scatters from glass to glass by 0.6 to 1.2 V, depending on the layer, so only the mean of many is a prediction. A state's shares are as the DFT code divides it among the atoms, and another division would give other shares.", "zero_of_the_shifts": "The blank only adds HfO₂ to HfO₂, which should shift nothing, yet its vacuum step lies 0.26 ± 0.05 V from that of the stack with no layer, for an unknown cause. So the zero of these shifts is unsure by about that much, and those from the blank were mostly more negative than the measured ones.", "threshold_shift_of_all_cells_V": {"mean": -0.681, "standard_error": 0.123, "cells": 127, "mean_from_the_stack_with_no_layer": -0.417}, "r2SCAN": {"vacuum_step_hafnia_less_silica_eV": -0.811, "slab_gap_eV": 4.438, "highest_filled_state_shares": {"Si": 0.0, "O": 0.96, "Hf": 0.04, "P": 0.0, "Li": 0.0}, "lowest_empty_state_shares": {"Si": 0.0, "O": 0.39, "Hf": 0.6, "P": 0.01, "Li": 0.0}, "threshold_shift_V": -1.21, "largest_force_left_eV_per_angstrom": 0.09, "dopants": {"Li": {"effective_coordination_number": 3.32, "oxygen_bond_angstrom": 1.977, "share_of_its_oxygens_on_Si": 0.14, "share_of_its_oxygens_on_Hf": 0.86}, "P": {"effective_coordination_number": 3.92, "oxygen_bond_angstrom": 1.54, "share_of_its_oxygens_on_Si": 0.13, "share_of_its_oxygens_on_Hf": 0.78}}, "Si_O_Si_bridges": 45, "oxygens_on_one_Si": 6, "O_O_bonds": 0}, "structure_from_the_learned_potentials": {"cell_angstrom": [10.5, 10.5, 30.0], "elements": "Si O O Si O O Si O O O O O O O O O O O Si Si O Si O O O O Si Si O O Si O O Si Si O Si O Si Si O O O O Si Si O O O O O O O Si Si O O O Si Si Si O O Si O O O Si O O O Si O Hf Hf O Hf O O O Hf O O Hf O O O O O O Hf Hf Hf O O O O Hf O Hf Hf O O Hf Hf O O Hf O Hf Hf O Hf O Hf O Hf O O O O O Hf O O Hf O O O Hf O O O O O O O O O O O Hf O Hf O O P O O O P O O Li O O P O O P P Li O P O O O O", "tags": "110110010111001001101111011001000100010100000111100100100011011010001010111222122112212221121211222211121221122221121111221122121121211221221112111111111111111111111111", "positions_angstrom": [[3.921, 9.773, 11.66], [3.556, 6.801, 9.908], [6.627, 9.704, 5.622], [10.119, 2.682, 12.637], [7.81, 6.271, 12.337], [6.718, 4.893, 7.816], [4.509, 2.993, 8.529], [5.888, 2.913, 9.372], [7.6, 8.615, 7.914], [0.377, 1.228, 12.685], [5.3, 5.901, 11.649], [3.961, 9.749, 10.053], [5.556, 5.339, 5.479], [1.045, 4.351, 6.14], [3.993, 8.23, 12.111], [8.348, 3.036, 8.479], [1.243, 9.675, 5.753], [7.428, 4.745, 10.379], [1.217, 6.135, 11.327], [0.204, 8.68, 6.529], [0.568, 3.845, 13.345], [6.711, 9.978, 12.075], [2.593, 10.497, 12.208], [9.156, 8.386, 10.059], [4.457, 6.346, 7.598], [8.834, 2.588, 13.577], [3.952, 6.761, 11.465], [7.862, 9.688, 6.699], [9.864, 2.401, 6.442], [1.241, 4.802, 10.417], [4.021, 10.445, 8.639], [7.293, 3.114, 6.031], [2.915, 6.08, 5.506], [0.844, 3.259, 10.102], [3.371, 5.82, 8.661], [4.822, 3.277, 6.95], [7.117, 3.914, 9.06], [7.563, 0.385, 13.073], [1.555, 5.878, 6.395], [6.834, 6.063, 11.09], [3.652, 4.265, 9.079], [3.831, 10.454, 5.518], [1.917, 5.953, 7.976], [3.85, 1.557, 8.728], [6.113, 4.17, 6.477], [1.329, 0.694, 11.475], [6.793, 7.264, 10.003], [0.052, 6.088, 12.449], [5.202, 0.078, 12.174], [1.891, 1.73, 6.371], [5.171, 9.845, 7.657], [1.794, 2.044, 10.67], [8.015, 0.734, 7.188], [0.844, 2.901, 6.876], [7.534, 7.361, 13.491], [9.223, 9.119, 6.021], [2.683, 10.059, 7.803], [0.941, 3.118, 8.489], [0.197, 8.724, 9.752], [7.63, 8.575, 9.561], [2.395, 0.167, 6.316], [1.02, 7.486, 10.446], [6.69, 8.495, 12.7], [8.362, 2.306, 7.008], [0.639, 10.115, 10.481], [4.749, 7.971, 5.6], [0.517, 7.113, 6.138], [4.431, 6.442, 5.984], [7.087, 9.844, 10.469], [0.293, 8.938, 8.136], [9.986, 3.04, 11.033], [5.069, 9.499, 6.058], [5.36, 0.453, 20.919], [6.528, 2.304, 20.422], [8.572, 0.137, 18.382], [3.756, 9.136, 22.702], [4.874, 7.388, 22.991], [6.239, 0.385, 24.463], [9.999, 5.244, 18.594], [3.755, 5.642, 22.702], [4.872, 0.387, 22.988], [7.495, 6.602, 19.773], [9.187, 10.129, 15.291], [7.537, 9.13, 24.091], [3.756, 2.139, 22.7], [10.139, 7.304, 20.825], [9.007, 5.634, 22.702], [6.283, 2.131, 22.504], [8.681, 0.381, 24.513], [6.957, 10.419, 16.991], [5.376, 6.317, 16.051], [2.289, 9.135, 24.095], [9.046, 5.546, 20.342], [3.432, 3.889, 24.514], [5.494, 2.219, 18.774], [7.442, 4.17, 20.437], [8.681, 3.879, 24.512], [4.871, 3.89, 22.988], [8.686, 7.383, 24.519], [7.534, 2.13, 24.089], [3.016, 10.38, 18.156], [5.836, 8.172, 16.848], [9.18, 1.934, 16.452], [2.286, 2.137, 24.09], [1.659, 7.491, 15.969], [0.99, 3.888, 24.464], [9.008, 9.13, 22.702], [0.554, 9.069, 20.264], [4.736, 4.518, 14.774], [10.125, 7.382, 22.994], [10.121, 3.882, 22.989], [1.037, 9.126, 22.511], [7.536, 5.632, 24.091], [0.097, 0.471, 20.864], [5.995, 9.152, 20.41], [3.438, 7.39, 24.521], [0.889, 2.249, 20.309], [2.382, 9.262, 19.619], [4.994, 9.657, 18.608], [8.108, 1.43, 19.727], [6.285, 9.129, 22.507], [6.244, 7.383, 24.465], [3.992, 3.416, 18.734], [4.824, 3.805, 20.772], [6.24, 3.886, 24.463], [2.286, 5.638, 24.094], [2.128, 9.214, 16.835], [1.033, 2.131, 22.506], [4.738, 5.31, 18.571], [7.945, 1.332, 14.747], [6.284, 5.633, 22.506], [10.203, 9.576, 18.59], [1.034, 5.631, 22.509], [10.228, 3.797, 20.875], [10.006, 7.839, 16.19], [3.432, 0.389, 24.513], [9.006, 2.13, 22.699], [3.547, 6.874, 15.547], [0.995, 7.382, 24.47], [0.99, 0.387, 24.464], [7.639, 9.318, 19.464], [5.848, 5.611, 20.229], [5.054, 7.402, 20.848], [10.122, 0.382, 22.989], [6.283, 4.515, 16.589], [6.632, 6.81, 14.675], [9.814, 8.759, 14.993], [1.758, 4.066, 18.97], [1.24, 5.862, 14.616], [1.213, 1.402, 16.426], [5.377, 3.542, 15.797], [4.201, 3.058, 16.698], [2.63, 1.683, 19.22], [3.093, 5.4, 14.198], [9.244, 5.288, 14.48], [0.451, 3.765, 16.842], [0.826, 4.822, 18.002], [6.231, 2.384, 15.219], [2.648, 6.069, 12.168], [5.616, 9.654, 17.129], [0.092, 2.205, 17.007], [1.582, 10.48, 15.255], [4.478, 10.377, 16.439], [0.049, 5.288, 13.831], [10.398, 1.938, 18.516], [1.54, 6.001, 17.399], [8.942, 8.085, 13.898], [0.775, 8.89, 14.462]]}, "structure_after_r2SCAN": {"cell_angstrom": [10.5, 10.5, 30.0], "elements": "Si O O Si O O Si O O O O O O O O O O O Si Si O Si O O O O Si Si O O Si O O Si Si O Si O Si Si O O O O Si Si O O O O O O O Si Si O O O Si Si Si O O Si O O O Si O O O Si O Hf Hf O Hf O O O Hf O O Hf O O O O O O Hf Hf Hf O O O O Hf O Hf Hf O O Hf Hf O O Hf O Hf Hf O Hf O Hf O Hf O O O O O Hf O O Hf O O O Hf O O O O O O O O O O O Hf O Hf O O P O O O P O O Li O O P O O P P Li O P O O O O", "tags": "110110010111001001101111011001000100010100000111100100100011011010001010111222122112212221121211222211121221122221121111221122121121211221221112111111111111111111111111", "positions_angstrom": [[3.941, 9.784, 11.662], [3.58, 6.822, 9.885], [6.627, 9.704, 5.622], [10.121, 2.701, 12.588], [7.824, 6.262, 12.353], [6.718, 4.893, 7.816], [4.509, 2.993, 8.529], [5.888, 2.914, 9.366], [7.6, 8.615, 7.914], [0.381, 1.242, 12.659], [5.312, 5.912, 11.632], [3.975, 9.756, 10.054], [5.556, 5.339, 5.479], [1.045, 4.351, 6.14], [3.988, 8.239, 12.103], [8.348, 3.036, 8.479], [1.243, 9.675, 5.753], [7.436, 4.74, 10.379], [1.237, 6.136, 11.288], [0.204, 8.68, 6.529], [0.594, 3.827, 13.316], [6.73, 9.948, 12.074], [2.615, 10.524, 12.203], [9.169, 8.405, 10.061], [4.457, 6.346, 7.598], [8.788, 2.636, 13.439], [3.97, 6.774, 11.444], [7.862, 9.688, 6.699], [9.864, 2.401, 6.442], [1.284, 4.805, 10.381], [4.021, 10.445, 8.639], [7.293, 3.114, 6.031], [2.915, 6.08, 5.506], [0.877, 3.264, 10.092], [3.371, 5.82, 8.661], [4.822, 3.277, 6.95], [7.117, 3.914, 9.06], [7.612, 0.344, 13.052], [1.555, 5.878, 6.395], [6.854, 6.059, 11.103], [3.652, 4.265, 9.079], [3.831, 10.454, 5.518], [1.917, 5.953, 7.976], [3.85, 1.557, 8.728], [6.113, 4.17, 6.477], [1.349, 0.705, 11.461], [6.828, 7.248, 10.0], [0.055, 6.053, 12.382], [5.229, 0.068, 12.182], [1.891, 1.73, 6.371], [5.171, 9.845, 7.657], [1.823, 2.05, 10.66], [8.015, 0.734, 7.188], [0.844, 2.901, 6.876], [7.598, 7.377, 13.5], [9.223, 9.119, 6.021], [2.683, 10.059, 7.803], [0.941, 3.118, 8.489], [0.209, 8.73, 9.751], [7.642, 8.569, 9.561], [2.395, 0.167, 6.316], [1.035, 7.487, 10.412], [6.689, 8.469, 12.7], [8.362, 2.306, 7.008], [0.665, 10.121, 10.468], [4.749, 7.971, 5.6], [0.517, 7.113, 6.138], [4.431, 6.442, 5.984], [7.085, 9.83, 10.462], [0.293, 8.938, 8.136], [10.009, 3.052, 10.985], [5.069, 9.499, 6.058], [5.532, 0.789, 20.593], [6.769, 2.573, 20.081], [8.669, 0.271, 17.991], [3.948, 9.438, 22.358], [5.065, 7.69, 22.647], [6.43, 0.687, 24.12], [10.123, 5.384, 18.227], [3.946, 5.944, 22.359], [5.063, 0.689, 22.644], [7.698, 6.821, 19.327], [9.278, 10.16, 15.263], [7.729, 9.432, 23.748], [3.948, 2.441, 22.357], [10.314, 7.584, 20.479], [9.198, 5.936, 22.359], [6.474, 2.433, 22.161], [8.873, 0.683, 24.17], [6.996, 10.661, 16.564], [5.444, 6.413, 16.067], [2.48, 9.437, 23.752], [9.246, 5.823, 19.994], [3.624, 4.191, 24.171], [5.715, 2.524, 18.447], [7.632, 4.439, 20.148], [8.873, 4.181, 24.169], [5.063, 4.192, 22.645], [8.878, 7.685, 24.176], [7.725, 2.432, 23.746], [3.031, 10.736, 17.686], [5.799, 8.425, 16.635], [9.454, 2.046, 16.169], [2.477, 2.439, 23.747], [1.82, 7.615, 15.696], [1.181, 4.189, 24.121], [9.2, 9.432, 22.358], [0.745, 9.366, 19.951], [4.889, 4.674, 14.558], [10.317, 7.684, 22.65], [10.313, 4.184, 22.646], [1.228, 9.428, 22.168], [7.728, 5.934, 23.748], [0.284, 0.756, 20.547], [6.044, 9.481, 20.038], [3.629, 7.691, 24.178], [1.103, 2.541, 20.029], [2.522, 9.648, 19.231], [5.048, 10.093, 18.258], [8.258, 1.6, 19.323], [6.476, 9.431, 22.164], [6.436, 7.685, 24.121], [4.176, 3.651, 18.468], [4.993, 4.123, 20.408], [6.431, 4.188, 24.119], [2.477, 5.94, 23.751], [2.245, 9.359, 16.502], [1.224, 2.433, 22.163], [4.957, 5.656, 18.156], [7.964, 1.373, 14.663], [6.475, 5.934, 22.163], [10.322, 9.818, 18.301], [1.226, 5.933, 22.165], [10.405, 4.081, 20.551], [10.155, 7.87, 16.035], [3.624, 0.69, 24.17], [9.197, 2.432, 22.355], [3.68, 6.961, 15.342], [1.186, 7.684, 24.126], [1.182, 0.689, 24.12], [7.654, 9.502, 19.031], [6.062, 5.909, 19.879], [5.238, 7.684, 20.495], [10.314, 0.683, 22.646], [6.448, 4.547, 16.37], [6.838, 6.88, 14.784], [9.9, 8.806, 14.871], [1.912, 4.323, 18.746], [1.347, 5.888, 14.48], [1.473, 1.481, 16.314], [5.493, 3.669, 15.557], [4.265, 3.244, 16.443], [2.846, 2.006, 18.928], [3.208, 5.432, 14.106], [9.346, 5.323, 14.495], [0.74, 3.891, 16.563], [0.993, 5.003, 17.721], [6.259, 2.459, 14.973], [2.665, 6.073, 12.124], [5.63, 9.923, 16.784], [0.324, 2.356, 16.788], [1.621, 10.572, 14.963], [4.514, 10.627, 16.034], [0.117, 5.292, 13.786], [10.592, 2.185, 18.282], [1.718, 6.194, 17.168], [9.008, 8.165, 13.777], [0.819, 8.964, 14.241]]}, "run_times": ["melt and quench of 2 cells with the learned potential PET-MAD, 64 runs (168 atoms): 2,181 to 4,657 s each on 4 vCPUs (AMD EPYC, Intel Xeon).", "r²SCAN relaxation, 128 runs (168 atoms): 106 to 568 s each on 16 vCPUs (AMD EPYC, Intel Xeon).", "HSE06 single point, 4 runs (168 atoms): 390 to 736 s each on 16 vCPUs (AMD EPYC, Intel Xeon)."]}